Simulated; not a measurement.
{"formula": "Zr7Ni10", "space_group": "Cmce", "property": "orbital make-up of the electronic states", "method": {"name": "r²SCAN, with Löwdin's projections of the states", "program": "our DFT code", "known_error": "In our tests on 61 crystals, our DFT code and VASP agreed within 0.05 eV on a centre and 1 point on a share nine times in ten, but another choice of orbitals often changes a share by 10 to 60% of itself, and typically moves a centre by 0.1 eV, or by 0.3 for an early metal's d and 0.7 for a metal's p."}, "notes": ["Our DFT code projects the states on free atoms' orbitals, made orthogonal by Löwdin's method, and our own script averages over energy, so counts and shares are approximate.", "A shell's centre is the mean energy of the middle 80% of its filled states, over all its element's atoms, and its marks are the means around their 10% and 90% points. Its count includes its share of the bonds, so a formally empty shell has one too.", "Energies are from the Fermi level, and states are counted down to −12 eV, or −17 for Zr 4d. A shell may have gaps between its marks, so its centre is a mean and needn't be a level. Weight in a distant band can pull a mark far out, and the centre too.", "Densities of states are of both spins, and are converged to about 5%, except beside narrow peaks and in dips. Those at the Fermi level are averaged over about 0.1 eV, so beside a steep edge they take in its tail.", "The rest of the states lies in shells that aren't named, such as most elements' outer s, or in no orbital, as between the atoms. Most metals' empty p shells aren't projected on, so their neighbours' counts and shares take in part of that weight."], "values": {"filled_shells": {"Zr 4d": {"electrons_per_atom": 3.2, "centre_eV": -2.41, "lower_mark_eV": -4.3, "upper_mark_eV": -0.4}, "Ni 3d": {"electrons_per_atom": 8.8, "centre_eV": -2.06, "lower_mark_eV": -3.3, "upper_mark_eV": -1.0}}, "states_at_the_fermi_level_per_eV_per_atom": 0.7, "mean_states_per_eV_per_atom_in_ranges_from_the_fermi_level": {"−1.5 to 0 eV": 1.37, "−0.3 to 0 eV": 0.81, "0 to 0.3 eV": 0.72, "0 to 1.5 eV": 0.69}, "shares_at_the_fermi_level_percent": {"Zr 4d": 48, "Ni 3d": 30, "the rest": 22}, "states_at_the_fermi_level_per_eV_per_atom_of_its_element": {"Zr 4d": 0.81, "Ni 3d": 0.36}}, "structure": {"cell": {"a": 12.337, "b": 9.118, "c": 9.121}, "sites": [["Zr", "4a", 0, 0, 0], ["Zr", "8d", 0.3085, 0, 0], ["Zr", "8e", 0.25, 0.2482, 0.25], ["Zr", "8f", 0, 0.1861, 0.314], ["Ni", "8f", 0, 0.1069, 0.6058], ["Ni", "16g", 0.145, 0.0081, 0.7926], ["Ni", "16g", 0.1452, 0.2078, 0.0076]], "relaxed_in": "r²SCAN", "starting_structure": "a measured one from the Crystallography Open Database"}, "ground_state": {"method": "r²SCAN", "program": "our DFT code", "energy_above_hull_meV_per_atom": 19, "magnetic_order": "none"}, "notes_on_the_results": {"notes": ["Within 1.5 eV of the Fermi level the density of states, per eV and atom and averaged over about 0.1 eV, is highest (2.44) at the lower end of that range. Within 1.5 eV of the Fermi level it is lowest (0.60) at +0.75 eV."]}, "run_times": {"this_property": ["Our DFT code, r²SCAN single point with density of states (34 atoms, 100 k-points, 648-point k-mesh for the density of states): 3.2 min on 16 vCPUs (AMD EPYC)."]}}